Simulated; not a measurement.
{"formula": "K3SrCe2O6", "space_group": "C2/m", "property": "magnetic ordering temperature, exchange couplings and magnons", "method": {"name": "r²SCAN linear response, with a classical Monte Carlo", "program": "The DFT code and UppASD 6.0.2", "known_error": "Our tests had too few crystals with such spins to give its error, but a weak ferromagnet's temperature can be over ten times too high."}, "notes": ["These values belong to the calculated collinear order, which may well not be the real one, and another order would have others.", "The spins are turned slightly, with all the electrons free to relax, and the energy is mapped on E = −Σ J e·e over pairs of unit vectors, so a positive J favours parallel spins.", "The response is on a k-mesh of 448 points, with 132 empty bands and a smearing of 0.1 eV.", "The response leaves out the U with which the crystal was relaxed.", "The Curie–Weiss temperature is much rougher than an ordering temperature, and can have the wrong sign where couplings compete.", "The remaining notes are on the crystal's structure and ground state.", "r²SCAN+U can choose the wrong magnetic order, or give one to a crystal that really has none."], "caution": "Some of these results are doubtful; see the notes after them.", "values": {"curie_temperature_K": null}, "structure": {"cell": {"a": 6.283, "b": 10.877, "c": 6.554, "beta": 108.71}, "sites": [["K", "2a", 0, 0, 0], ["K", "4g", 0, 0.3362, 0], ["Sr", "2d", 0, 0.5, 0.5], ["Ce", "4h", 0, 0.1668, 0.5], ["O", "4i", 0.2078, 0, 0.6925], ["O", "8j", 0.2427, 0.3216, 0.6922]], "relaxed_in": "r²SCAN+U (U = 1 eV on Ce)", "starting_structure": "a calculated one from the Alexandria database"}, "ground_state": {"method": "r²SCAN+U", "program": "dft", "energy_above_hull_meV_per_atom": 0, "magnetic_order": "ferromagnetic", "kind_of_order_is_decided_in_this_method": false}, "notes_on_the_results": {"notes": ["Because of the f moments of Ce, none of the figures below is given as a value.", "An oxide or a halide without a gap is often a false metal, whose couplings can be far from the real crystal's.", "In this calculation it is a metal. Its spins are Ce 0.50 μB, with what they induce around them. Spin–orbit coupling is left out, and the functional describes the f moments of Ce badly, so what follows may be far from the truth.", "The chief couplings in meV, each with the first atom's number of such neighbours: Ce–Ce +2.44 (3 at 3.63 Å), +0.02 (6 at 6.28 Å), +0.02 (3 at 7.25 Å).", "All of one atom's couplings add up to: Ce +7.52 meV. The model fades them out between 7 and 14 Å, and each sum is of the faded ones, though the chief couplings are given whole.", "In the model this order is stable against every small turn, so no spiral, canting or other order lies lower.", "In a classical Monte Carlo (UppASD) it orders at 13 K, against 29 K in mean field. In one direction its order has next to no stiffness, since its layers or chains are hardly coupled or since couplings cancel, and a lone layer or chain of such spins never quite orders. So the Monte Carlo's figure is only an estimate: the temperature at which the order spreads across the finite sample that was simulated, or across one of its layers. Whether and where the real crystal orders would depend on its anisotropy and on quantum fluctuations, which are left out. The Curie–Weiss temperature is +29 K.", "Magnons, by UppASD's linear spin-wave theory without anisotropy: their band is 59 meV wide, and the stiffness D of ħω = Dq² is 33 meV Å², the geometric mean of three principal values that run from 3.3 to 100. That is an exchange stiffness A of 0.06 pJ/m. The higher magnons would be broadened by the electrons' spin flips. The model holds these small moments at a fixed size, so its magnons may be far off.", "The remaining notes are on the crystal's structure and ground state.", "The magnetic order is undecided, since the lowest states are too close to rank with confidence.", "The ground state's Fermi level lies less than 0.1 eV above a gap of about 2.5 eV, with 1 electron between them for every 12 atoms, and less than 0.1 eV below a gap of about 1.0 eV, with 1 hole between them for every 12 atoms.", "The crystal comes out as a metal with its U, which suits insulators: a U favours moments, and an order of charges or orbitals that would open a gap can be missed."]}, "run_times": {"this_property": ["r²SCAN single point (12 atoms, 84 k-points, spin-polarised, light settings): 56 s on 4 vCPUs (Intel Xeon).", "r²SCAN single point with exchange couplings (12 atoms, 448 k-points, spin-polarised): 27 min on 16 vCPUs (Intel Xeon).", "UppASD, classical Heisenberg Monte Carlo temperature scan with the model's ground state and spin waves (2 spins and 108 couplings per cell, supercells of some thousands of spins): 26 s on 16 vCPUs (AMD EPYC).", "Together these used 7.4 vCPU-hours."]}}